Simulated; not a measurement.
{"formula": "CsTc(PO4)2", "space_group": "R-3", "property": "band gap", "method": {"name": "HSE06, without phonons or spin–orbit coupling", "program": "dft", "known_error": "In our one test on a magnet of a 4d or 5d metal HSE06's gap was about 2 eV wider than the measured one, and in 44 magnetic insulators of 3d metals it missed by 0.7 eV on average."}, "notes": ["The least direct gap is taken within one spin.", "HSE06's band edges were sought on its k-mesh, at points where the ground state's bands lie at or near their edges, and where its own levels pointed to a narrower gap. So a place that symmetry doesn't fix is usually taken from those bands, and is only rough.", "Coordinates of k are in the reciprocal axes of the conventional cell.", "The remaining notes are on the crystal's structure and ground state.", "Without a U, r²SCAN can turn an insulating oxide or halide with moments into a metal.", "r²SCAN can give a metal moments that are too large, or that the real one lacks, and can choose the wrong order."], "caution": "Some of these results are doubtful; see the notes after them.", "structure": {"cell": {"a": 4.875, "c": 27.444}, "sites": [["Cs", "3a", 0, 0, 0], ["Tc", "3b", 0, 0, 0.5], ["P", "6c", 0, 0, 0.2286], ["O", "6c", 0, 0, 0.2827], ["O", "18f", 0.0168, 0.3932, 0.8744]], "relaxed_in": "r²SCAN", "starting_structure": "a calculated one from the Alexandria database"}, "values": {"band_gap_eV": 1.04, "gap_type": "indirect", "valence_top_at": "zone-boundary point k = (0.5, 0, 0.5)", "conduction_bottom_at": "Γ", "least_direct_gap_eV": 1.65, "least_direct_gap_at": "near k = (0.23, 0.03, 0.02)"}, "ground_state": {"method": "r²SCAN", "program": "dft", "energy_above_hull_meV_per_atom": 25, "band_gap_eV": 0.0, "magnetic_order": "ferromagnetic", "kind_of_order_is_decided_in_this_method": false}, "notes_on_the_results": {"notes": ["Both edges belong to the majority spin.", "HSE06 can hold up moments and open a false gap in a compound of a 4d or 5d metal that is really a metal, as many ruthenates and molybdates are.", "The structure was relaxed as a metal's, since r²SCAN leaves it no gap.", "The remaining notes are on the crystal's structure and ground state.", "The magnetic order is undecided, since the lowest states are too close to rank with confidence.", "The Tc ions lie on a symmetry axis and, by a rough count from the net moment, may have their d level partly filled. Uniform strains that split it led to no clearly lower state, but no run started from a Jahn–Teller distortion that alternates from ion to ion. So r²SCAN could have missed a gap that needs such a distortion, or an order of the orbitals or charges.", "The ground state's Fermi level lies about 0.5 eV below a gap of about 0.6 eV, with 1 hole between them for every 12 atoms."]}, "run_times": {"this_property": ["HSE06 single point with band energies (12 atoms, 98 k-points, bands at 5 k-points, spin-polarised): 49 s on 16 vCPUs (Intel Xeon)."]}}